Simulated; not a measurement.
{"formula": "BiVO4", "space_group": "I4_1/a", "property": "point defect", "of": {"defect": "Pb on Bi's site"}, "method": {"name": "HSE06 supercell at one k-point, with the atoms held where r²SCAN left them after a search in PBEsol, and corrected for its size", "program": "VASP 6.6.1, with our DFT code for the band gap and the permittivities, and pydefect 0.10.1 for the correction", "known_error": "Only two deep acceptors' levels were checked, which were 0.06 and 0.13 eV deeper than measured."}, "notes": ["Charges from +1 to −1 were calculated, in a supercell of 60 atoms whose images lie 10.0 Å apart. There, at one mean-value k-point, away from Γ, VASP relaxed seven defect structures with PBEsol, and then, with r²SCAN, the best at each charge that the defect held. A relaxation stops, often at its first step in the second functional, once it is predicted to gain under 4 meV more in the first or 8 meV in the second, and that gain is counted. One that runs out of steps may have up to 50 meV left. The size correction (after Kumagai and Oba) uses a static permittivity of 67 to 90 by axis.", "Spin–orbit coupling is left out, and could move a level in the 6p shell of Pb by half an eV or more, though hardly one in its 6s shell.", "Only the nearest neighbours are listed, so longer bonds may be left out.", "In such a compound of Bi and V, HSE06's gap may be too wide as well as too narrow, and the levels' depths err with it.", "The remaining notes are on the crystal's structure and ground state.", "With spin–orbit coupling a gap in r²SCAN is usually too narrow, so it needn't be nearer the real one than the gap without."], "structure": {"origin_choice": 2, "cell": {"a": 5.121, "c": 11.621}, "sites": [["Bi", "4a", 0, 0.25, 0.125], ["V", "4b", 0, 0.25, 0.625], ["O", "16f", 0.1391, 0.0011, 0.7037]], "relaxed_in": "r²SCAN", "starting_structure": "a calculated one from the Materials Project"}, "values": {"host_band_gap_eV": 3.29, "stable_charges": [1, -1], "transition_levels": [{"charges": "+1/-1", "above_valence_band_eV": 0.82, "below_conduction_band_eV": 2.47}]}, "ground_state": {"method": "r²SCAN", "program": "our DFT code", "energy_above_hull_meV_per_atom": 0, "magnetic_order": "none"}, "notes_on_the_results": {"notes": ["VASP then ran HSE06 on three of the defect's structures and on the perfect cell, with the atoms held. Those are the states that were stable in r²SCAN or might become so, and the hybrid hasn't tested any other charge. The valence-band top is the perfect cell's highest level, moved by r²SCAN's step from its k-point to the true top, and the gap of 3.3 eV is HSE06's by our DFT code. These values leave out spin–orbit coupling, which narrows the ground state's gap by 0.14 eV.", "As the Fermi level rises through the gap, the defect's charge goes from +1 to −1. (+1/−1) lies 0.82 eV above the valence-band top and 2.47 eV below the conduction-band bottom. It takes more than one electron at once (negative U), and there the charge 0 lies 0.20 eV higher.", "Counting from the valence-band top, the study from r²SCAN's energies, in the same gap, has (+1/−1) at 0.92 eV.", "At a charge of −1, it has 8 O at 2.55 Å, where Bi had 8 O at 2.43 to 2.47 Å. At a charge of +1, it has 8 O at 2.31 to 2.42 Å, where Bi had 8 O at 2.43 to 2.47 Å.", "The remaining notes are on the crystal's structure and ground state.", "The crystal's relaxation began in space group C2/c with 12 atoms in the primitive cell, and ended within 0.03 Å of the higher symmetry of space group I4_1/a.", "Without spin–orbit coupling, a wide gap in r²SCAN of an oxide of Bi is typically within about 10% of the measured edge of absorption."]}, "run_times": {"this_property": ["Our DFT code, r²SCAN single point, 2 runs (12 atoms): 6 s (75 k-points) and 16 s (256 k-points) on 4 vCPUs (AMD EPYC).", "Our DFT code, r²SCAN single point with band energies (12 atoms, 75 k-points, bands at 125 k-points): 9 s on 16 vCPUs (AMD EPYC).", "Our DFT code, r²SCAN single point with band energies (12 atoms, 128 k-points, bands at 4 k-points): 12 s on 4 vCPUs (AMD EPYC).", "Our DFT code, HSE06 single point with band energies (12 atoms, 75 k-points, bands at 7 k-points): 92 s on 16 vCPUs (AMD EPYC).", "Our DFT code, r²SCAN DFPT Γ-point phonons, permittivity and Born charges with their ground state (12 atoms, 96 k-points, further k-points of its own for the field's response): 28 s on 16 vCPUs (AMD EPYC).", "Our DFT code, r²SCAN DFPT Γ-point phonons with their ground state (12 atoms, 384 k-points): 54 s on 16 vCPUs (AMD EPYC).", "pydefect, finite-size charge corrections, 8 runs: 2 to 3 s each on 4 vCPUs (AMD EPYC), summing to 21 s.", "Its runs, timed or not, include those on the perfect crystal, and the semilocal search for the defect's structures."]}}